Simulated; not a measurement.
{"formula": "Ba2AlOsO6", "space_group": "Fm-3m", "property": "refractive index and optical absorption", "method": {"name": "r²SCAN by independent particles, moved to HSE06's gap, without excitons, local fields, phonons or spin–orbit coupling", "program": "dft", "known_error": "We have no test on magnets, and in our tests on 54 other crystals with direct gaps over 1.2 eV, it missed the refractive index measured below the gap by 3% on average."}, "notes": ["Spin–orbit coupling, which is left out, may change the gap and this spectrum.", "The onsets share the error of HSE06's gap. In our one test on a magnet of a 4d or 5d metal HSE06's gap was about 2 eV wider than the measured one, and in 44 magnetic insulators of 3d metals it missed by 0.7 eV on average.", "The remaining notes are on the crystal's structure and ground state.", "The magnetic orders were compared without spin–orbit coupling, which is strong on Os, and can change which is lowest.", "r²SCAN can choose the wrong magnetic order, or give one to a crystal that really has none."], "caution": "Some of these results are doubtful; see the notes after them.", "values": {"refractive_index_at_long_wavelengths": 2.3, "electronic_permittivity": 5.27, "refractive_index_at_589_nm": 2.5, "abbe_number": null, "onset_of_direct_absorption_at_1_per_μm_eV": 2.67, "onset_above_band_gap_eV": 0.79, "onset_of_direct_absorption_at_10_per_μm_eV": 2.75, "direct_absorption_at_589_nm_per_μm": 0, "efficiency_of_an_ideal_solar_cell_0.5_μm_thick_by_direct_absorption_percent": 7.7}, "structure": {"cell": {"a": 7.909}, "sites": [["Ba", "8c", 0.25, 0.25, 0.25], ["Al", "4a", 0, 0, 0], ["Os", "4b", 0.5, 0.5, 0.5], ["O", "24e", 0.2481, 0, 0]], "relaxed_in": "r²SCAN", "starting_structure": "a calculated one from the Open Quantum Materials Database"}, "ground_state": {"method": "r²SCAN", "program": "dft", "energy_above_hull_meV_per_atom": 21, "magnetic_order": "antiferromagnetic"}, "notes_on_the_results": {"notes": ["Every transition is moved up by 1.18 eV, which makes the least direct gap 2.15 eV, as in HSE06. The band gap in HSE06 is 1.88 eV, and without phonons nothing is absorbed between the two.", "The transition across r²SCAN's least direct gap is weak: its Kane energy 2|p|²/m is 0.02 eV, as a mean over polarisations. That is summed over the 2 transitions within about 0.03 eV of the lowest. The first transition at that point whose mean Kane energy is 1 eV or more lies 1.78 eV higher.", "Direct absorption that is under 1 per μm, but can still matter in a thick piece, begins at the least direct gap of 2.15 eV.", "The polarisations' onsets lie close together: their spread, from where one reaches 1 per μm to where all do, is 0.05 eV.", "Up to 9 eV, the mean ε₂, smoothed by 0.1 eV, has peaks of 7.6 at 2.9 eV and 6.3 at 4.8 eV.", "The mean index rises by 0.3689 from 656 to 486 nm, for an Abbe number of 4.1, which doesn't count, since the crystal absorbs at or near those wavelengths.", "Sunlight (AM1.5G) offers 17.4 mA/cm² above the band gap of 1.88 eV, of which a film 500 nm thick on a mirror, with no reflection at its front, absorbs 5.4 by direct transitions. With only the radiative loss of a perfect absorber with that gap, a film's efficiency would be 7.7%. That is as uncertain as the absorption near the edge.", "The shift exceeds the gap that it corrects, so the strength of the absorption near the edge is uncertain. Where that absorption is strong, the index is uncertain too, even at long wavelengths. In a magnet one shift for all transitions is crude, and those within an ion's own shell, which colour many such crystals, are missing. Its magnetic order, with its orbitals, has less symmetry than the given structure, and so adds to any difference between polarisations. Domains, or warmth, would average that part out. If p, d or f levels of Os form a band edge, spin–orbit coupling mixes them, which can brighten a weak or forbidden transition, though not one that parity forbids.", "The order of its spins splits polarisations that the given structure makes alike, so the spread of the onsets is unsure, and the birefringence may owe something to that order.", "The remaining notes are on the crystal's structure and ground state.", "Without a U, the gap in r²SCAN of a compound with moments on an open d shell can be several times too narrow."]}, "run_times": {"this_property": ["HSE06 single point with band energies (20 atoms, 32 k-points, bands at 2 k-points, spin-polarised): 27 s on 16 vCPUs (Intel Xeon).", "r²SCAN single point with independent-particle optics (20 atoms, 150 k-points, 75-point k-mesh for the optics, 161 bands, k·p interpolation between the k-points, spin-polarised): 52 s on 16 vCPUs (Intel Xeon).", "r²SCAN single point with independent-particle optics (20 atoms, 150 k-points, 1 k-point for the optics, 56 empty bands, spin-polarised): 13 s on 16 vCPUs (AMD EPYC).", "Together these used 25 vCPU-minutes."]}}